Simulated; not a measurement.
{"formula": "CuSe", "space_group": "Cmcm", "property": "surface energy and work function", "of": {"face": "(0 0 1)", "termination": "Se, with Cu at 0.71 Å beneath it as cut"}, "method": {"name": "r²SCAN on a slab", "program": "dft", "known_error": "In our r²SCAN tests, work functions were 0.2 eV too low on average and up to 0.7 (37 faces of 16 crystals), and five elements' mean surface energies within 21% of measurement; compounds' are untested."}, "notes": ["The surface stress is rough: in our test on one face of a metal, it went from 0.8 to 1.9 N/m with the mesh and the thickness.", "The cut breaks 7.3 Se–Se (2.41 Å) bonds per nm², for the two new faces together.", "The slab is bare and stoichiometric. A learned potential (PET-OMat) chose its cut and starting positions, from which r²SCAN relaxed it. A reconstruction may have been missed, and no other thickness was tried.", "The remaining notes are on the crystal's structure and ground state.", "A real form can lie above another if it is made at high pressure or temperature. DFT can also misrank two forms, as r²SCAN puts rutile above anatase, and hcp Co above bcc."], "caution": "Some of these results are doubtful; see the notes after them.", "values": {"surface_energy_J_per_m2": 0.3, "work_function_eV": 5.76, "tensile_surface_stress_averaged_over_directions_N_per_m": 3.9, "outer_atoms_move_out_from_slab_middle_A": {"Se": 0.11}}, "structure": {"cell": {"a": 3.933, "b": 6.993, "c": 17.148}, "sites": [["Cu", "4c", 0, 0.081, 0.25], ["Cu", "8f", 0, 0.1522, 0.6112], ["Se", "4c", 0, 0.7538, 0.25], ["Se", "8f", 0, 0.4857, 0.5699]], "relaxed_in": "r²SCAN", "starting_structure": "a calculated one from the Materials Project", "slab": {"atoms": 12, "thickness_A": 17.1, "surface_cell": {"a": 3.93, "b": 4.01, "gamma": 60.6}}}, "ground_state": {"method": "r²SCAN", "program": "dft", "energy_above_hull_meV_per_atom": 19, "magnetic_order": "none"}, "notes_on_the_results": {"notes": ["Relaxing forms new Cu–Se bonds of 2.39 Å.", "It moves Se atoms by up to 2.2 Å, so the values are of a face that has rearranged, and may no longer end as it was cut.", "The atoms of so soft a crystal can stay where the learned potential left them, with forces under the limit, so the outer atoms' moves are unsure.", "The remaining notes are on the crystal's structure and ground state.", "The crystal lies 19 meV per atom above another structure of this formula, one from our own calculations in space group P-3m1."]}, "run_times": {"this_property": ["The learned potential PET-OMat, first guess at the structure, which DFT may not use (12 atoms): 15 s on 4 vCPUs (AMD EPYC).", "The learned potential PET-OMat, screening and relaxations of candidate slabs, 3 runs (at most 112 atoms): from 2.1 min (1 face) to 8.4 min (14 faces) on 16 vCPUs (AMD EPYC), summing to 13 min.", "r²SCAN relaxation in a fixed cell, 3 runs (cell with vacuum): from 19 s (12 atoms, 90 k-points, 8 steps) to 2.3 min (36 atoms, 30 k-points, 6 steps) on 16 vCPUs, summing to 4.1 min.", "r²SCAN single point, 6 runs: from 19 s (12 atoms, 784 k-points) to 1.9 min (36 atoms, 56 k-points, cell with vacuum) on 16 vCPUs, summing to 5.3 min.", "Together these used 6.0 vCPU-hours.", "These runs were for 3 cuts of its faces together."]}}